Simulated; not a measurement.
{"formula": "Zr3Ta", "space_group": "Cmcm", "property": "optical response and colour of a metal", "method": {"name": "r²SCAN", "program": "dft", "known_error": "In our tests on 21 metals, its reflectance near 633 nm missed the measured one by 4 percentage points in the median, but by 19 to 28 in copper, TiN and AuAl₂, and in an earlier test by 38 in VN."}, "notes": ["The spectrum is that of independent particles, without local fields or spin–orbit coupling. The free electrons' damping isn't calculated, but taken as 0.1 eV. The transitions between bands are smeared by 0.1 eV, and their lifetimes, which would smooth peaks and dips, are left out.", "A reflectance is a flat surface's at normal incidence, and the colour is that of its mirror reflection in daylight. They and ε are means over polarisations. The film is free-standing and has that mean ε, and the sunlight is AM1.5G. The sphere is far smaller than the wavelength, and a value for a range is a mean over photon energy.", "The lowest plasmon is taken as the first energy at which ε₁ rises through zero with an ε₂ under 2, or under 5 if that zero is sharp. The strongest peak of energy loss can lie far higher. Over 8 eV ε₁ often grazes zero, so the plasmon can be many eV wide, and another zero could have counted. Its energy hasn't been tested against measurement."], "values": {"unscreened_plasma_energy_of_free_electrons_eV": 3.88, "least_unscreened_plasma_energy_over_polarisations_eV": 3.74, "polarisation_of_plasmon_and_onset": "none, as they are those of the mean ε", "lowest_plasmon_eV": 17.3, "interband_onset_eV": null, "reflectance_percent": {"450 nm": 53, "550 nm": 52, "633 nm": 56, "650 nm": 57}, "permittivity_at_633_nm": {"ε1": -3.7, "ε2": 18}, "interband_ε2": {"0.5 eV": 110, "0.75 eV": 71, "1 eV": 52, "1.25 eV": 37, "1.5 eV": 29, "2 eV": 17, "3 eV": 17, "5 eV": 11}, "plasmonic_quality_−ε1/ε2_at_633_nm": 0.21, "colour_CIELAB": {"L*": 78, "a*": 3, "b*": 0, "C*": 3}, "sunlight_absorbed_by_an_opaque_piece_percent": 37, "daylight_through_a_10_nm_film_percent": 25, "width_of_hyperbolic_range_eV": 0.0, "absorption_of_a_small_sphere_in_water_um2_per_um3": {"400 to 700 nm": 14, "700 to 1350 nm": 4.3}, "mean_interband_ε2_from_800_to_2500_nm": 55}, "structure": {"cell": {"a": 7.288, "b": 10.162, "c": 4.723}, "sites": [["Zr", "4c", 0, 0.155, 0.25], ["Zr", "8g", 0.2403, 0.3932, 0.25], ["Ta", "4c", 0, 0.6519, 0.25]], "relaxed_in": "r²SCAN", "starting_structure": "a calculated one from the Alexandria database"}, "ground_state": {"method": "r²SCAN", "program": "dft", "energy_above_hull_meV_per_atom": 126, "magnetic_order": "none"}, "notes_on_the_results": {"notes": ["The free electrons' plasma energy is 3.88 eV (3.7 along a, 3.7 along b and 4.1 along c). The mean ε₁ first rises through zero at 2.27 eV, but with an ε₂ of 18 that is too damped to count as a plasmon. The lowest zero that is sharp, or has little loss, is the plasmon at 17.30 eV.", "The mean ε₂ of the transitions between bands is already over 1 at 0.3 eV, the lowest energy that is looked at, so no onset is given. A clear window, in which it stays under 1 just above the plasmon, is looked for only where the plasmon lies under 5 eV.", "At 633 nm, by axis, ε is −1.1 + 15i along a, −2.4 + 19i along b and −7.5 + 19i along c. Depending on the polarisation, it reflects 51% along a, 55% along b and 62% along c, a contrast of 11 points.", "The absorption of a small sphere of it in water has no strong, clear peak between 0.5 and 5 eV, but rises to 48 μm² per μm³ by 5 eV. The sphere's plasmon needs ε₁ near −3.5 and a small ε₂.", "From 2.02 eV to 2.82 eV, ε₁ is negative for one polarisation and positive for another. But to count as hyperbolic it has to be larger in size than ε₂ in both, and no such range is 0.05 eV wide. Within that stretch it comes nearest at 2.24 eV, where ε is 1.8 + 17i along a, −0.54 + 18i along b and −2.0 + 17i along c."]}, "run_times": {"this_property": ["r²SCAN single point with independent-particle optics (8 atoms, 336 k-points, 168-point k-mesh for the optics, 142 bands, k·p interpolation between the k-points): 2.9 min on 4 vCPUs (Intel Xeon)."]}}